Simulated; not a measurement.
{"formula": "CdS", "space_group": "F-43m", "property": "a dopant's or impurity's charge states, levels and formation energy", "of": {"defect": "N on S's site"}, "series": ["Guests on S's site in CdS (F-43m)", "N on S's site in different crystals"], "results": {"r²SCAN": {"method": {"name": "r²SCAN supercell at one k-point, searched from several starting structures in PBEsol, corrected for its size, and set against HSE06's band edges, with the energies of the states that are stable or nearly so from a larger supercell of 128 atoms", "program": "VASP 6.6.1 for the supercells and the alignment of the band edges, and our DFT code for the host's permittivities, gap in HSE06 and competing phases, with our own scripts for the search, the relaxations and the size correction", "known_error": "As it's run here, 23 levels of single acceptors were 0.20 eV from measured ones on average, or 48% of their mean depth, and mostly too deep. It gave no value for 1 more, which may be the harder ones. The tests of the method as it's run here weren't blind: the calculation, and our rules for which values count, were refined after results on those cases had been seen, though nothing was fitted to them. With earlier builds and no larger supercell, a blind test missed our pass mark on 15 acceptors, whose depths were 0.20 eV from measured ones on average (75% of the mean depth), and mostly too large. Formation energies were checked only for 8 interstitial 3d metals in Si, and were 0.43 eV (16%) from measured ones on average, and mostly too low.", "formation_energies": "They are VASP's, all raised by 0.15 eV, which is our DFT code's difference from it on single points at a charge of −1, each with its own elements. That is because VASP's PAW files here are lighter."}, "values": {"host_band_gap_in_HSE06_eV": 2.11, "stable_charges": null, "transition_levels": [{"charges": "+3/+2", "above_valence_band_eV": 0.18, "below_conduction_band_eV": 1.92}, {"charges": "+2/+1", "above_valence_band_eV": null, "below_conduction_band_eV": null}, {"charges": "+1/0", "above_valence_band_eV": null, "below_conduction_band_eV": null}, {"charges": "0/-1", "above_valence_band_eV": 0.67, "below_conduction_band_eV": 1.44}], "formation_energy_with_fermi_level_at_valence_band_top_eV": {"+3": 2.68, "+2": 2.86, "+1": null, "0": 3.65, "-1": 4.32}, "formation_energy_with_fermi_level_in_mid_gap_eV": 3.27, "growth_for_these_energies": {"favours_the_defect": "most", "chemical_potentials_from_elements_at_0_K_eV": {"N": -1.03, "S": -1.61}, "in_equilibrium_with": ["elemental Cd", "N₂ gas at 1000 K and 1 bar"]}, "unpaired_electrons": {"+3": 2, "+2": 1, "+1": 0, "0": 1, "-1": 0}}, "bader_charges": {"method": "Bader's partition of r²SCAN's density in our DFT code, on VASP's structures and spins, in units of e. They are usually much smaller than formal charges.", "by_the_cell's_charge": {"+3": {"guest": -1.19, "atom_that_it_replaces": -0.94, "nearest_neighbours": [{"element": "S", "count": 1, "mean_charge": 0.54, "in_the_perfect_crystal": -0.94}]}, "+2": {"guest": -1.1, "atom_that_it_replaces": -0.94, "nearest_neighbours": [{"element": "S", "count": 1, "mean_charge": 0.05, "in_the_perfect_crystal": -0.94}]}, "0": {"guest": -1.14, "atom_that_it_replaces": -0.94, "nearest_neighbours": [{"element": "Cd", "count": 4, "mean_charge": 0.97, "in_the_perfect_crystal": 0.94}]}, "−1": {"guest": -1.36, "atom_that_it_replaces": -0.94, "nearest_neighbours": [{"element": "Cd", "count": 4, "mean_charge": 0.95, "in_the_perfect_crystal": 0.94}]}}}, "second_code": {"method": "Our DFT code repeated the stable states in r²SCAN as single points on VASP's structures and spins, with its own PAW files and its own energies of the elements. It then searched each for a lower electronic state, with the spin free and the atoms held. The structures, the band edges, any change in a larger supercell and any hydrogen-like estimate are taken from the first calculation, so those aren't checked.", "levels_above_valence_band": {"(+3/+2)": {"VASP_eV": 0.18, "dft_eV": 0.21, "difference_as_percent_of_the_gap": 1.1}, "(0/−1)": {"VASP_eV": 0.67, "dft_eV": 0.65, "difference_as_percent_of_the_gap": -1.1}}, "formation_energy_from_the_elements_in_mid_gap": {"VASP_eV": 3.7, "dft_eV": 3.85, "difference_as_percent": 4.2}, "search_by_charge": {"+3": "It found no state more than 0.05 eV lower.", "+2": "It found no state more than 0.05 eV lower.", "0": "It found no state more than 0.05 eV lower.", "−1": "It found no state more than 0.05 eV lower."}}, "g0w0": {"method": "Our DFT code ran G₀W₀ from r²SCAN, without spin–orbit coupling, on the host's own cell, with a k-mesh of 4×4×4, and on the defect's closed shells, with the supercell's 54 sites and one k-point. A closed shell's quasiparticle gives the level with the atoms held, and our own code corrects that for the cell's size, taking its charge as a point. VASP's energy of the relaxation that follows is added where an electron leaves, and subtracted where one arrives. A level that takes several electrons at once is the mean of its steps. These levels weren't converged in the cell's size or checked against measurements, and a d or f level can depend strongly on the functional from which G₀W₀ starts.", "host's_gap_eV": 2.37, "levels": {"(0/−1)": {"r²SCAN's_level_as_percent_of_HSE06's_gap": 32, "G₀W₀'s_level_above_its_valence_band_eV": 0.64, "as_percent_of_its_gap": 27, "steps": [{"from_charge": -1, "to_charge": 0, "G₀W₀'s_level_with_the_atoms_held_eV": 0.52, "r²SCAN's_relaxation_energy_eV": 0.17, "change_in_a_larger_supercell_eV": -0.04}]}}}}, "HSE06": {"method": {"name": "HSE06 supercell at one k-point, with the atoms relaxed from where r²SCAN left them after a search in PBEsol, and corrected for its size, with r²SCAN's changes of energy in a larger supercell of 128 atoms", "program": "Our DFT code, after the semilocal runs in VASP 6.6.1, with our own scripts for the search, the relaxations and the size correction", "known_error": "As it's run here, 22 levels of single acceptors were 0.12 eV from measured ones on average, or 29% of their mean depth. It gave no value for 2 more, which may be the harder ones. The tests of the method as it's run here weren't blind: the calculation, and our rules for which values count, were refined after results on those cases had been seen, though nothing was fitted to them."}, "values": {"host_band_gap_eV": 2.11, "stable_charges": null, "transition_levels": [{"charges": "+3/+2", "above_valence_band_eV": 0.23, "below_conduction_band_eV": 1.88}, {"charges": "+2/-1", "above_valence_band_eV": null, "below_conduction_band_eV": null}]}}, "DD-RSH-CAM": {"method": {"name": "DD-RSH-CAM supercell at one k-point, with the atoms relaxed from where r²SCAN left them after a search in PBEsol, and corrected for its size, with r²SCAN's changes of energy in a larger supercell of 128 atoms", "program": "Our DFT code, after the semilocal runs in VASP 6.6.1, with our own scripts for the search, the relaxations and the size correction", "known_error": "As it's run here, 20 levels of single acceptors were 0.53 eV from measured ones on average, or 122% of their mean depth, and mostly too deep. We count that as a miss. It gave no value for 4 more, which may be the harder ones. The tests of the method as it's run here weren't blind: the calculation, and our rules for which values count, were refined after results on those cases had been seen, though nothing was fitted to them."}, "values": {"host_band_gap_eV": 2.68, "stable_charges": null, "transition_levels": [{"charges": "+3/+2", "above_valence_band_eV": 0.59, "below_conduction_band_eV": 2.09}, {"charges": "+2/0", "above_valence_band_eV": null, "below_conduction_band_eV": null}, {"charges": "0/-1", "above_valence_band_eV": 1.14, "below_conduction_band_eV": 1.54}], "capture_of_a_carrier": {"charge_before": 0, "captures": "electron", "zero_phonon_line_eV": 1.54, "relaxation_energy_eV": 0.72, "mean_phonon_energy_meV": 25, "huang_rhys_factor": 28.4, "classical_barrier_to_nonradiative_capture_eV": 0.23, "emission_peak_if_radiative_eV": 0.82, "emission_width_at_300_K_eV": 0.47}}}}, "formation_energy_from_the_elements_in_mid_gap": {"about": "The guest comes from its element at 0 K, and any atom that it replaces returns to its own, so no compound limits their chemical potentials. The Fermi level is in the middle of HSE06's gap, and each method has its own lowest charge there. The elements have r²SCAN's structures and magnetic orders in each method, but for weak moments and moves worth under 0.05 eV, and any change that r²SCAN found in a larger supercell is added in each. Unless it's noted otherwise, the r²SCAN and rev-vdW-DF2 values are VASP's, shifted by our DFT code's difference from it on single points in r²SCAN. The HSE06 value comes from the same code and supercells as its levels, with no dispersion forces. The rev-vdW-DF2 value comes from single points in VASP on r²SCAN's structures and spins, at each charge within 0.5 eV of the lowest in r²SCAN. HSE06's and rev-vdW-DF2's formation energies haven't been checked against measurements.", "r²SCAN": {"program": "VASP, shifted towards our DFT code", "charge": -1, "energy_eV": 3.85}, "HSE06": {"no_value": "It isn't settled in this method."}, "rev-vdW-DF2": {"program": "VASP, shifted towards our DFT code", "charge": -1, "energy_eV": 3.47}, "agreement": {"on_the_sign": "they agree", "spread_eV": 0.38, "spread_as_percent_of_the_mean_size": 10}}, "explaining_quantities": {"about": "These are for the first supercell, and the charges that came out stable, except those whose energy is only an estimate. Each functional relaxes from the last one's structure, and stops once it's predicted to gain under 8 meV more (16 in r²SCAN, after its first step), so distances may be a few hundredths of an Å off its own minimum, or still the last one's. One k-point can split bonds that should be equal, by as much as 6% for a soft centre in a narrow gap, and so a splitting of that size doesn't show a real distortion. A guest's move off its site may be false too. Orbitals are Kohn–Sham ones at the supercell's one k-point, which misses the band edges, and count from that functional's own valence-band top with no correction for the cell's charge, so they aren't transition levels. The nearest atoms needn't all be bonded.", "host_band_edges_on_r²SCAN's_structure_with_the_mean_potentials_aligned": {"r²SCAN": {"valence_band_top_eV": 0.0, "conduction_band_bottom_eV": 1.54}, "HSE06": {"valence_band_top_eV": -0.38, "conduction_band_bottom_eV": 1.72}}, "host_static_permittivity_in_r²SCAN_principal_values": [9.1, 9.1, 9.1], "r²SCAN": {"moments_and_shares": "within VASP's atomic spheres", "nearest_atoms_of_the_replaced_atom_Å": {"Cd": [2.54, 2.54, 2.55, 2.55]}, "by_charge": {"+3": {"is_settled": false, "nearest_atoms_Å": {"S": [1.57], "Cd": [2.38, 2.4, 3.35]}, "guest_off_its_site_Å": 1.04, "largest_move_of_a_host_atom_Å": 1.87, "the_cell's_moment_μB": 2, "moment_on_the_guest_μB": 0.71, "highest_filled_orbital": {"eV": -0.16, "percent_on_the_guest": 1}, "lowest_empty_orbital": {"eV": 1.02, "percent_on_the_guest": 34}}, "+2": {"is_settled": false, "nearest_atoms_Å": {"S": [1.66], "Cd": [2.28, 2.29, 3.12]}, "guest_off_its_site_Å": 1.29, "largest_move_of_a_host_atom_Å": 1.53, "the_cell's_moment_μB": 1, "moment_on_the_guest_μB": 0.5, "highest_filled_orbital": {"eV": 0.18, "percent_on_the_guest": 31}, "lowest_empty_orbital": {"eV": 1.32, "percent_on_the_guest": 59}}, "0": {"is_settled": false, "nearest_atoms_Å": {"Cd": [2.23, 2.23, 2.3, 2.3]}, "guest_off_its_site_Å": 0.07, "largest_move_of_a_host_atom_Å": 0.32, "the_cell's_moment_μB": 1, "moment_on_the_guest_μB": 0.43, "highest_filled_orbital": {"eV": -0.08, "percent_on_the_guest": 1}, "lowest_empty_orbital": {"eV": 0.42, "percent_on_the_guest": 40}}, "-1": {"is_settled": false, "no_atom_moved_in_this_functional": true, "nearest_atoms_Å": {"Cd": [2.17, 2.18, 2.18, 2.18]}, "guest_off_its_site_Å": 0.01, "largest_move_of_a_host_atom_Å": 0.37, "the_cell's_moment_μB": 0, "highest_filled_orbital": {"eV": 0.14, "percent_on_the_guest": 23}, "lowest_empty_orbital": {"eV": 2.39, "percent_on_the_guest": 4}}}}, "HSE06": {"moments_and_shares": "Hirshfeld's and Voronoi's, in our DFT code", "nearest_atoms_of_the_replaced_atom_Å": {"Cd": [2.54, 2.54, 2.55, 2.55]}, "by_charge": {"+3": {"is_settled": false, "nearest_atoms_Å": {"S": [1.57], "Cd": [2.4, 2.42, 3.35]}, "guest_off_its_site_Å": 1.04, "largest_move_of_a_host_atom_Å": 1.88, "the_cell's_moment_μB": 2, "moment_on_the_guest_μB": 0.9, "highest_filled_orbital": {"eV": -0.19, "percent_on_the_guest": 1}, "lowest_empty_orbital": {"eV": 1.83, "percent_on_the_guest": 30}}, "+2": {"is_settled": false, "nearest_atoms_Å": {"S": [1.66], "Cd": [2.29, 2.29, 3.12]}, "guest_off_its_site_Å": 1.29, "largest_move_of_a_host_atom_Å": 1.53, "the_cell's_moment_μB": 1, "moment_on_the_guest_μB": 0.65, "highest_filled_orbital": {"eV": 0.17, "percent_on_the_guest": 28}, "lowest_empty_orbital": {"eV": 2.14, "percent_on_the_guest": 51}}, "-1": {"is_settled": false, "no_atom_moved_in_this_functional": true, "nearest_atoms_Å": {"Cd": [2.17, 2.18, 2.18, 2.18]}, "guest_off_its_site_Å": 0.01, "largest_move_of_a_host_atom_Å": 0.37, "the_cell's_moment_μB": 0, "highest_filled_orbital": {"eV": 0.09, "percent_on_the_guest": 21}, "lowest_empty_orbital": {"eV": 2.99, "percent_on_the_guest": 3}}}}, "DD-RSH-CAM": {"moments_and_shares": "Hirshfeld's and Voronoi's, in our DFT code", "nearest_atoms_of_the_replaced_atom_Å": {"Cd": [2.54, 2.54, 2.55, 2.55]}, "by_charge": {"+3": {"is_settled": false, "nearest_atoms_Å": {"S": [1.56], "Cd": [2.41, 2.42, 3.34]}, "guest_off_its_site_Å": 1.05, "largest_move_of_a_host_atom_Å": 1.87, "the_cell's_moment_μB": 2, "moment_on_the_guest_μB": 0.99, "highest_filled_orbital": {"eV": -0.21, "percent_on_the_guest": 0}, "lowest_empty_orbital": {"eV": 2.53, "percent_on_the_guest": 30}}, "+2": {"is_settled": false, "nearest_atoms_Å": {"S": [1.66], "Cd": [2.3, 2.3, 3.12]}, "guest_off_its_site_Å": 1.29, "largest_move_of_a_host_atom_Å": 1.53, "the_cell's_moment_μB": 1, "moment_on_the_guest_μB": 0.71, "highest_filled_orbital": {"eV": 0.19, "percent_on_the_guest": 28}, "lowest_empty_orbital": {"eV": 3.04, "percent_on_the_guest": 48}}, "0": {"is_settled": false, "nearest_atoms_Å": {"Cd": [2.24, 2.25, 2.38, 2.38]}, "guest_off_its_site_Å": 0.11, "largest_move_of_a_host_atom_Å": 0.27, "the_cell's_moment_μB": 1, "moment_on_the_guest_μB": 0.79, "highest_filled_orbital": {"eV": -0.12, "percent_on_the_guest": 0}, "lowest_empty_orbital": {"eV": 2.27, "percent_on_the_guest": 53}}, "-1": {"is_settled": false, "no_atom_moved_in_this_functional": true, "nearest_atoms_Å": {"Cd": [2.17, 2.18, 2.18, 2.18]}, "guest_off_its_site_Å": 0.01, "largest_move_of_a_host_atom_Å": 0.37, "the_cell's_moment_μB": 0, "highest_filled_orbital": {"eV": 0.1, "percent_on_the_guest": 23}, "lowest_empty_orbital": {"eV": 3.6, "percent_on_the_guest": 3}}}}}, "structure": {"host": {"relaxed_in": "r²SCAN", "relaxed_by": "our DFT code", "cell": {"a": 5.878}, "sites": [["Cd", "4a", 0, 0, 0], ["S", "4c", 0.25, 0.25, 0.25]], "starting_structure": "a measured one from the Crystallography Open Database"}, "defect_in_r²SCAN": {"supercell_vectors_Å": [[-8.816, 0.0, 8.816], [0.0, 8.816, 8.816], [-8.816, 8.816, 0.0]], "the_16_nearest_atoms_from_the_guest_by_charge_Å": {"+3, not settled": [["S", -1.08, 1.04, 0.45], ["Cd", 2.0, 0.93, -0.89], ["Cd", -0.95, -2.0, -0.91], ["Cd", -0.92, 0.92, 3.09], ["S", 0.57, 2.35, -2.42], ["S", -2.35, -0.56, -2.43], ["Cd", 2.22, -2.23, 2.47], ["S", 3.43, -0.65, -2.18], ["S", 0.64, -3.43, -2.18], ["Cd", -0.93, 0.95, -3.92], ["S", 3.44, 2.34, 0.61], ["S", -2.35, -3.44, 0.61], ["Cd", -4.05, 0.58, -1.05], ["Cd", -0.59, 4.05, -1.06], ["S", -2.53, -0.7, 3.8], ["S", 0.69, 2.52, 3.82]], "+2, not settled": [["S", -1.15, 1.14, 0.36], ["Cd", 2.02, 0.77, -0.73], ["Cd", -0.76, -2.01, -0.78], ["Cd", -0.79, 0.84, 2.9], ["S", 0.78, 2.18, -2.44], ["S", -2.19, -0.77, -2.47], ["Cd", -3.55, 0.51, -0.79], ["Cd", -0.48, 3.59, -0.81], ["Cd", -0.74, 0.75, -3.9], ["S", 0.79, -3.58, -2.08], ["S", 3.59, -0.76, -2.07], ["Cd", 2.42, -2.4, 2.48], ["S", -2.18, -3.58, 0.65], ["S", 3.6, 2.19, 0.66], ["S", -2.28, -0.83, 3.85], ["S", 0.88, 2.3, 3.87]], "0, not settled": [["Cd", -1.29, -1.26, -1.31], ["Cd", 1.29, -1.27, 1.3], ["Cd", -1.25, 1.46, 1.25], ["Cd", 1.24, 1.46, -1.27], ["S", -2.86, 0.11, 2.85], ["S", 2.85, 0.11, -2.86], ["S", 2.9, -2.85, 0.02], ["S", -2.9, -2.84, -0.04], ["S", 0.02, -2.85, 2.9], ["S", -0.03, -2.85, -2.91], ["S", 2.89, 0.03, 2.89], ["S", -2.89, 0.03, -2.9], ["S", 2.89, 2.98, -0.01], ["S", -2.9, 2.98, 0.0], ["S", 0.0, 2.99, 2.9], ["S", -0.01, 2.98, -2.91]], "-1, not settled": [["Cd", 1.26, -1.25, 1.26], ["Cd", -1.26, -1.25, -1.26], ["Cd", 1.25, 1.27, -1.25], ["Cd", -1.26, 1.27, 1.26], ["S", 2.9, -0.03, 2.9], ["S", 2.9, -2.9, 0.02], ["S", -2.9, -0.03, -2.9], ["S", 0.03, 2.9, -2.9], ["S", -0.03, -2.9, -2.9], ["S", 2.9, 0.03, -2.9], ["S", 0.02, -2.9, 2.91], ["S", -2.9, 2.9, 0.04], ["S", 2.9, 2.91, -0.03], ["S", -2.91, -2.9, -0.02], ["S", -0.03, 2.91, 2.9], ["S", -2.91, 0.03, 2.91]]}}}, "notes": {"on all the methods": ["Charges from +3 to −1 were calculated, in a supercell of 54 atoms whose images lie 12.5 Å apart. There, at one mean-value k-point, away from Γ, VASP relaxed 83 defect structures with PBEsol, and then, with r²SCAN, the best at each charge that the defect held. A relaxation stops, often at its first step in the second functional, once it is predicted to gain under 4 meV more in the first or 8 meV in the second (16 after its first step), and that gain is counted. One that runs out of steps may have up to 50 meV left. The size correction (after Kumagai and Oba) uses a static permittivity of 9.1. Of the structures in PBEsol, 52 began from random distortions, at charges of +3, +2, +1, 0 and −1, and 24 of these came to no usable end. Where PBEsol left other forms near the best there, the lowest few were relaxed in r²SCAN too. Last, ten in PBEsol began from the best structure of a nearby charge. That stage found no clearly lower state that is counted.", "Only the nearest neighbours are listed, so longer bonds may be left out.", "Every value leaves out spin–orbit coupling, which in r²SCAN narrows the host's gap by 0.02 eV (1%).", "The host was relaxed with its symmetry kept. On a coarser k-mesh that both codes took, VASP's gap with the supercell's PAW files differs from our DFT code's in HSE06 by −0.006 eV (−0.3%), and in DD-RSH-CAM by +0.008 eV (+0.3%).", "DD-RSH-CAM's share of exact exchange comes from the electronic permittivity in r²SCAN, and wasn't made self-consistent. Fitted to the screening in the random-phase approximation on r²SCAN's bands, its inverse range is 1.23 Å⁻¹.", "The search can still miss a lower structure. In 91 settled defects of a random sample, twelve further random starting structures at each charge that they held lowered the least energy at some Fermi level by over 0.1 eV in 11, in r²SCAN's first supercell. The median of those falls was 0.4 eV (17% of the gap), and the largest 1.9 eV. Counting unstable charges too, 27 of 424 states fell by over 0.1 eV. This record's values include no such further random structures.", "To scale any error here, 0.1 eV is 4.7% of this crystal's gap in HSE06. The tests and other runs of ours that the methods' notes cite mostly used earlier builds of the programs."], "on r²SCAN": ["Aligned by the mean electrostatic potential, HSE06's valence-band top lies 0.39 eV below r²SCAN's, and its conduction-band bottom 0.18 eV above r²SCAN's, whose gap is 1.54 eV with the supercell's settings. Unless it is said below, a deep level stays put while those edges move, so its depth changes by that edge's shift.", "With r²SCAN, VASP also relaxed the states that are stable or nearly so in a larger supercell, of 128 atoms whose images lie 16.6 Å apart, and corrected them likewise. That changed their energies by −0.09 eV at +3, −0.05 eV at +2, −0.09 eV at +1, 0.00 eV at 0, −0.01 eV at 0 with the hole trapped and −0.04 eV at −1. The results include those changes, while the structures and the relaxation that follows a capture are the first cell's. Any other charge takes the change of the nearest one that was repeated without a trapped carrier. Counting from the valence-band top, the first cell alone gave (+3/+2) at 0.14 eV; (+2/0) at 0.37 eV; (0/−1) at 0.71 eV. Not all of that is settled.", "At a charge of −1, it has 4 Cd at 2.18 Å, where S had 4 Cd at 2.55 Å. At a charge of 0, with one unpaired electron and 60% of the atoms' spin on one N, it has 4 Cd at 2.23 to 2.30 Å, where S had 4 Cd at 2.55 Å. At a charge of +2, with one unpaired electron and 77% of the atoms' spin on one N, it has 1 S at 1.66 Å and 2 Cd at 2.29 Å, where S had 4 Cd at 2.55 Å (of which 2 Cd are now 3.12 to 4.22 Å away), and lies 1.3 Å off the site, and one S atom has moved 1.5 Å towards the defect's site. At a charge of +3, with two unpaired electrons and 84% of the atoms' spin on one N and one S, it has 1 S at 1.57 Å and 2 Cd at 2.39 Å, where S had 4 Cd at 2.55 Å (of which 2 Cd are now 3.35 to 4.00 Å away), and lies 1.0 Å off the site, and one S atom has moved 1.9 Å towards the defect's site.", "At a charge of +1 it or the atoms near it can rearrange, but the best such structure that was found misses being stable by 0.27 eV where it comes nearest: it has 1 S at 1.80 Å and 3 Cd at 2.27 Å, where S had 4 Cd at 2.55 Å (of which 1 Cd is now 4.07 Å away), and lies 1.2 Å off the site, and one S atom has moved 1.2 Å towards the defect's site.", "Of that relaxation, 0.14 eV is the correction for the cell's size, mostly for the ions' polarisation beyond it. The motion and its forces are only those within the cell. By the forces that set off that motion, the phonons' mean energy is 27 meV, and so the Huang–Rhys factor is 15. That makes the band 0.25 eV wide at half its height in the cold, and 0.36 eV at 300 K. The two states' parabolas cross 0.65 eV up, which is the classical barrier to capture without light. Any error in HSE06's gap passes into these energies. Stiff modes rule the phonons' mean energy, so the Huang–Rhys factor is a lower bound. In our tests of an earlier version of this method in GaN, emission peaks were 0.15 to 0.9 eV too low, or 4 to 26% of its gap.", "That near the valence-band top, and at so high a charge, (+3/+2) may not lie in the gap at all, given the error of the correction for the cell's size.", "The closed shell at a charge of +1 came out unstable beside a stable open one, from whose structure it may not have been started. So a lower form or spin of it may have been missed, and its energy and levels aren't settled.", "These numbers aren't settled, and are only for information. The charges that came out stable are +3, +2, 0 and −1. With the Fermi level at the valence-band top, the formation energy came out at 3.52 eV at a charge of +1. Counted from the valence-band top, the runs put the level (+2/0) at 0.39 eV.", "N₂ is taken as no richer than at 1000 K and 1 bar, and all else is at 0 K.", "The level (+3/+2) lies inside r²SCAN's own valence band, and would leave the gap if it moved with that edge to HSE06's.", "The chemical potentials rest on energies at 0 K in r²SCAN, by our DFT code, of the elements, the host and any competing phases, each relaxed within its symmetry and searched for lower magnetic states in small cells. Those phases were picked from lists of known and predicted crystals by earlier calculations and learned potentials' estimates, so one may have been missed. Unmeasured cells that seem to be only the host with a little of the guest weren't counted."], "on HSE06": ["Our DFT code then relaxed the perfect cell and six of the defect's structures in HSE06, on the same lattice. The perfect cell's atoms hardly moved. The valence-band top is the perfect cell's highest level, moved by HSE06's step from its k-point to the true top, and the gap of 2.1 eV is HSE06's by our DFT code.", "The study in r²SCAN has these doubts. The closed shell at a charge of +1 came out unstable beside a stable open one, from whose structure it may not have been started. So a lower form or spin of it may have been missed, and its energy and levels aren't settled. The hybrid started only from its structures, so a level beside a charge of +1 isn't settled here either.", "At each structure's end our DFT code searched for a lower electronic state, with the net spin free. The atoms were held in that search, so it can miss a state that is lower only once they have moved. For the states that count it found none more than 0.03 eV lower.", "With r²SCAN, VASP also relaxed the states that are stable or nearly so in a larger supercell, of 128 atoms whose images lie 16.6 Å apart, and corrected them likewise. That changed their energies by −0.09 eV at +3, −0.05 eV at +2, −0.09 eV at +1, 0.00 eV at 0 and −0.04 eV at −1. HSE06 wasn't run in that cell, and its energies at those charges are given the same changes. Any other charge takes the change of the nearest one that was repeated without a trapped carrier. Where its own hole is spread and not trapped, that state takes the change of the one without it.", "As the Fermi level rises through the gap, the defect's charge seems to go from +3 to +2, then −1. (+3/+2) lies 0.23 eV above the valence-band top and 1.88 eV below the conduction-band bottom. (+2/−1) isn't settled, and came out 0.60 eV above the valence-band top and 1.51 eV below the conduction-band bottom. It takes more than one electron at once (negative U), and there the charge +1 lies 0.15 eV higher and 0 lies 0.01 eV higher.", "Counting from the valence-band top, the study from r²SCAN's energies, in the same gap, has (+3/+2) at 0.18 eV; (+2/0) at 0.39 eV; (0/−1) at 0.67 eV. Not all of that study's levels are settled.", "At a charge of −1, it has 4 Cd at 2.18 Å, where S had 4 Cd at 2.55 Å. At a charge of +2, with one unpaired electron and 64% of the atoms' spin on one N, it has 1 S at 1.66 Å and 2 Cd at 2.29 Å, where S had 4 Cd at 2.55 Å (of which 2 Cd are now 3.12 to 4.24 Å away), and lies 1.3 Å off the site, and one S atom has moved 1.5 Å towards the defect's site. At a charge of +3, with two unpaired electrons and 82% of the atoms' spin on one N and one S, it has 1 S at 1.57 Å and 2 Cd at 2.41 Å, where S had 4 Cd at 2.55 Å (of which 2 Cd are now 3.35 to 4.01 Å away), and lies 1.0 Å off the site, and one S atom has moved 1.9 Å towards the defect's site.", "At a charge of +1 it can rearrange, but the best such structure that was found misses being stable by 0.15 eV where it comes nearest: it has 1 S at 1.80 Å and 3 Cd at 2.27 Å, where S had 4 Cd at 2.55 Å (of which 1 Cd is now 4.12 Å away), and lies 1.2 Å off the site, and one S atom has moved 1.3 Å towards the defect's site.", "The defect's own relaxation in HSE06 gained 0.02 eV at +3, 0.01 eV at +2, 0.01 eV at +1, 0.05 eV at 0 and 0.00 eV at −1.", "The following capture's numbers are only for information, and aren't settled, since one of its two states isn't counted as stable. At a charge of 0 the defect can capture an electron from the conduction-band bottom, which frees 1.52 eV. The atoms then move, by 3.5 amu^½ Å in mass-weighted distance, and give 0.63 eV to phonons, so the emission peaks at 0.89 eV. Of that relaxation, 0.14 eV is the correction for the cell's size, mostly for the ions' polarisation beyond it. The motion and its forces are only those within the cell. By the forces that set off that motion, the phonons' mean energy is 26 meV, and so the Huang–Rhys factor is 24. That makes the band 0.30 eV wide at half its height in the cold, and 0.44 eV at 300 K. The two states' parabolas cross 0.32 eV up, which is the classical barrier to capture without light. Any error in HSE06's gap passes into these energies. This capture is at the level (0/−1), 0.59 eV above the valence-band top and 1.52 eV below the conduction-band bottom. That isn't among the levels above, since the state at a charge of 0 misses being stable by 0.01 eV where it comes nearest. In that state, with one unpaired electron and 70% of the atoms' spin on one N, it has 4 Cd at 2.24 to 2.37 Å, where S had 4 Cd at 2.55 Å.", "That near the valence-band top, and at so high a charge, (+3/+2) may not lie in the gap at all, given the error of the correction for the cell's size.", "The search can miss holes that are trapped on separate anions, and the hybrid was given a further start for them only where its notes say so, on one choice of atoms. So a state with several holes may lie lower than any here, by some tenths of an eV or more, which would move or add levels on the valence band's side."], "on DD-RSH-CAM": ["Our DFT code then relaxed the perfect cell and six of the defect's structures in DD-RSH-CAM, on the same lattice. The perfect cell's atoms hardly moved. The valence-band top is the perfect cell's highest level, moved by DD-RSH-CAM's step from its k-point to the true top, and the gap of 2.7 eV is DD-RSH-CAM's by our DFT code. DD-RSH-CAM's share of exact exchange falls from 100% at short range to 18% at long range, which is the inverse of the crystal's electronic permittivity, and is half way between at 0.4 Å.", "The study in r²SCAN has these doubts. The closed shell at a charge of +1 came out unstable beside a stable open one, from whose structure it may not have been started. So a lower form or spin of it may have been missed, and its energy and levels aren't settled. The hybrid started only from its structures, so a level beside a charge of +1 isn't settled here either.", "At each structure's end our DFT code searched for a lower electronic state, with the net spin free. The atoms were held in that search, so it can miss a state that is lower only once they have moved. For the states that count it found none more than 0.03 eV lower.", "With r²SCAN, VASP also relaxed the states that are stable or nearly so in a larger supercell, of 128 atoms whose images lie 16.6 Å apart, and corrected them likewise. That changed their energies by −0.09 eV at +3, −0.05 eV at +2, −0.09 eV at +1, 0.00 eV at 0 and −0.04 eV at −1. DD-RSH-CAM wasn't run in that cell, and its energies at those charges are given the same changes. Any other charge takes the change of the nearest one that was repeated without a trapped carrier. Where its own hole is spread and not trapped, that state takes the change of the one without it.", "As the Fermi level rises through the gap, the defect's charge seems to go from +3 to +2, then 0, then −1. (+3/+2) lies 0.59 eV above the valence-band top and 2.09 eV below the conduction-band bottom. (+2/0) isn't settled, and came out 0.97 eV above the valence-band top and 1.71 eV below the conduction-band bottom. It takes more than one electron at once (negative U), and there the charge +1 lies 0.29 eV higher. (0/−1) lies 1.14 eV above the valence-band top and 1.54 eV below the conduction-band bottom.", "Counting from the valence-band top, the study from r²SCAN's energies, in HSE06's gap of 2.1 eV, has (+3/+2) at 0.18 eV; (+2/0) at 0.39 eV; (0/−1) at 0.67 eV. Not all of that study's levels are settled.", "At a charge of −1, it has 4 Cd at 2.18 Å, where S had 4 Cd at 2.55 Å. At a charge of 0, with one unpaired electron and 77% of the atoms' spin on one N, it has 4 Cd at 2.24 to 2.38 Å, where S had 4 Cd at 2.55 Å. At a charge of +2, with one unpaired electron and 70% of the atoms' spin on one N, it has 1 S at 1.66 Å and 2 Cd at 2.30 Å, where S had 4 Cd at 2.55 Å (of which 2 Cd are now 3.12 to 4.23 Å away), and lies 1.3 Å off the site, and one S atom has moved 1.5 Å towards the defect's site. At a charge of +3, with two unpaired electrons and 84% of the atoms' spin on one N and one S, it has 1 S at 1.56 Å and 2 Cd at 2.41 Å, where S had 4 Cd at 2.55 Å (of which 2 Cd are now 3.34 to 4.00 Å away), and lies 1.0 Å off the site, and one S atom has moved 1.9 Å towards the defect's site.", "At a charge of +1 it can rearrange, but the best such structure that was found misses being stable by 0.29 eV where it comes nearest: it has 1 S at 1.80 Å and 3 Cd at 2.26 Å, where S had 4 Cd at 2.55 Å (of which 1 Cd is now 4.09 Å away), and lies 1.2 Å off the site, and one S atom has moved 1.3 Å towards the defect's site.", "The defect's own relaxation in DD-RSH-CAM gained 0.02 eV at +3, 0.01 eV at +2, 0.02 eV at +1, 0.05 eV at 0 and 0.00 eV at −1.", "At a charge of 0 the defect can capture an electron from the conduction-band bottom, which frees 1.54 eV. The atoms then move, by 3.8 amu^½ Å in mass-weighted distance, and give 0.72 eV to phonons, so the emission peaks at 0.82 eV. Of that relaxation, 0.14 eV is the correction for the cell's size, mostly for the ions' polarisation beyond it. The motion and its forces are only those within the cell. By the forces that set off that motion, the phonons' mean energy is 25 meV, and so the Huang–Rhys factor is 28. That makes the band 0.32 eV wide at half its height in the cold, and 0.47 eV at 300 K. The two states' parabolas cross 0.23 eV up, which is the classical barrier to capture without light. Any error in DD-RSH-CAM's gap passes into these energies. Stiff modes rule the phonons' mean energy, so the Huang–Rhys factor is a lower bound. This hybrid's light, as it's calculated here, wasn't checked against measurement.", "The search can miss holes that are trapped on separate anions, and the hybrid was given a further start for them only where its notes say so, on one choice of atoms. So a state with several holes may lie lower than any here, by some tenths of an eV or more, which would move or add levels on the valence band's side."]}, "run_times": ["HSE06 single point, with a search for lower states, in our DFT code, 2 runs (54 atoms): 298 to 301 s each on 8 vCPUs (AMD EPYC, Intel Xeon).", "HSE06 relaxation, with a search for lower states, in our DFT code, 7 runs (54 atoms): 154 to 1,415 s each on 8 vCPUs (AMD EPYC, Intel Xeon).", "HSE06 band edges of the host in our DFT code (2 atoms): 53 s on 16 vCPUs (Intel Xeon).", "DD-RSH-CAM single point, with a search for lower states, in our DFT code, 2 runs (54 atoms): 589 to 690 s each on 8 vCPUs (AMD EPYC, Intel Xeon).", "DD-RSH-CAM relaxation, with a search for lower states, in our DFT code, 7 runs (54 atoms): 384 to 4,993 s each on 8 vCPUs (Intel Xeon).", "DD-RSH-CAM band edges of the host in our DFT code (2 atoms): 75 s on 16 vCPUs (Intel Xeon).", "HSE06 single point of a reference in our DFT code, 2 runs (2 to 32 atoms): 8 to 83 s each on 8 vCPUs (AMD EPYC).", "r²SCAN single point, with a search for lower states, in our DFT code, 5 runs (54 atoms): 96 to 229 s each on 8 vCPUs (Intel Xeon).", "r²SCAN single point of a reference in our DFT code, 2 runs (2 to 32 atoms): 3 to 6 s each on 8 vCPUs (AMD EPYC).", "G₀W₀ of the host in our DFT code (2 atoms): 12 s on 16 vCPUs (Intel Xeon).", "G₀W₀ of a doped supercell in our DFT code, 2 runs (54 atoms): 132 to 134 s each on 16 vCPUs (Intel Xeon)."]}